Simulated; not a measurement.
{"formula": "Sn3O4", "space_group": "P4_2/mbc", "property": "point defect", "of": {"defect": "F on O's site", "site": ["O", "8g", 0.3314, 0.8314, 0.25]}, "method": {"name": "HSE06 supercell at one k-point, with the atoms held where r²SCAN left them after a search in PBEsol, and corrected for its size", "program": "VASP 6.6.1, with our DFT code for the band gap and the permittivities, and pydefect 0.10.1 for the correction"}, "notes": ["VASP then ran HSE06 on four of the defect's structures and on the perfect cell, with the atoms held. Those are the states that were stable in r²SCAN or might become so, and the hybrid hasn't tested any other charge. The valence-band top is the perfect cell's highest level, moved by r²SCAN's step from its k-point to the true top, and the gap of 2.4 eV is HSE06's by our DFT code. These values leave out spin–orbit coupling, which hardly changes the ground state's gap.", "Only the nearest neighbours are listed, so longer bonds may be left out.", "The remaining notes are on the crystal's structure and ground state.", "The gap in r²SCAN is typically 20 to 30% too narrow, by our tests."], "values": {"host_band_gap_eV": 2.36, "stable_charges": [1, -1], "transition_levels": [{"charges": "+1/-1", "above_valence_band_eV": 1.72, "below_conduction_band_eV": 0.64}]}, "structure": {"cell": {"a": 8.679, "c": 6.221}, "sites": [["Sn", "4d", 0, 0.5, 0.25], ["Sn", "8h", 0.1482, 0.1657, 0], ["O", "8g", 0.3314, 0.8314, 0.25], ["O", "8h", 0.1002, 0.6245, 0]], "relaxed_in": "r²SCAN", "starting_structure": "a guess, made by putting other elements into another crystal's structure, and relaxing or resizing it with learned potentials"}, "ground_state": {"method": "r²SCAN", "program": "our DFT code", "energy_above_hull_meV_per_atom": 38, "magnetic_order": "none"}, "notes_on_the_results": {"notes": ["Charges from +1 to −1 were calculated, in a supercell of 56 atoms whose images lie 10.7 Å apart. There, at one mean-value k-point, away from Γ, VASP relaxed 14 defect structures with PBEsol, and then, with r²SCAN, the best at each charge that the defect held. A relaxation stops, often at its first step in the second functional, once it is predicted to gain under 4 meV more in the first or 8 meV in the second, and that gain is counted. One that runs out of steps may have up to 50 meV left. The size correction (after Kumagai and Oba) uses a static permittivity of 11.0 to 14.0 by axis. Of three sites it is on the one that is lowest at a charge of +1, by 0.07 and 0.07 eV in PBEsol. Its other charges were started only there, and on another site its levels may differ.", "As the Fermi level rises through the gap, the defect's charge goes from +1 to −1. (+1/−1) lies 1.72 eV above the valence-band top and 0.64 eV below the conduction-band bottom. It takes more than one electron at once (negative U), and there the charge 0 lies 0.48 eV higher.", "Counting from the valence-band top, the study from r²SCAN's energies, in the same gap, has (+1/−1) at 1.68 eV.", "At a charge of +1, it has 3 Sn at 2.23 to 2.31 Å, where O had 3 Sn at 2.07 to 2.13 Å. At a charge of −1, it has 2 Sn at 2.14 to 2.33 Å, where O had 3 Sn at 2.07 to 2.13 Å (of which 1 Sn is now 2.96 Å away), and lies 1.4 Å off the site.", "The remaining notes are on the crystal's structure and ground state.", "The crystal's relaxation began in space group Pbam with 28 atoms in the primitive cell, and ended within 0.03 Å of the higher symmetry of space group P4_2/mbc."], "on_the_method": {"known_error": "Twenty donors' levels were 0.13 eV from measured ones on average, but the eight deeper than 0.1 eV were 0.3 off and the worst 1.2."}}, "run_times": {"this_property": ["Our DFT code, r²SCAN single point (28 atoms, 24 k-points): 21 s on 4 vCPUs (Intel Xeon).", "Our DFT code, r²SCAN single point (28 atoms, 72 k-points): 9 s on 16 vCPUs (Intel Xeon).", "Our DFT code, HSE06 single point with band energies (28 atoms, 36 k-points, bands at 1 k-point): 83 s on 32 vCPUs (Intel Xeon).", "Our DFT code, r²SCAN single point with band energies (28 atoms, 54 k-points, bands at 4 k-points): 8 s on 16 vCPUs (Intel Xeon).", "Our DFT code, r²SCAN DFPT Γ-point phonons, permittivity and Born charges with their ground state (28 atoms, 45 k-points, further k-points of its own for the field's response): 3.1 min on 16 vCPUs (Intel Xeon).", "pydefect, finite-size charge corrections, 19 runs: 2 to 3 s each on 4 vCPUs, summing to 50 s.", "Its runs, timed or not, include those on the perfect crystal, and the semilocal search for the defect's structures."]}}